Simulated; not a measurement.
{"material": "amorphous Nb₂O₅", "defect": "Al in place of Nb", "method": "These results are calculated by density functional theory, in the hybrid HSE06 unless a key names another functional. The film is modelled by 6 periodic cells, with no surface, which were chosen from 8 for a low energy and a wide gap. First the learned potential PET-MAD-S 1.6 quenched them from the melt at about 60 K/ps, with springs to keep hot anions from pairing. r²SCAN then aged each by keeping whichever of over 100 local disturbances lowered it, and r²SCAN+rVV10 relaxed it to zero stress. Plain r²SCAN then relaxed its atoms once more. Each site is a random Nb atom of a cell. The film only relaxes about the defect, and isn't melted or annealed with it, so an impurity that was there during growth may be bonded otherwise. Our plane-wave PAW DFT code relaxed each charge at fixed volume and spin, first in r²SCAN (500 eV) from distorted starts and from the neighbouring charges' structures, and then in HSE06 (450 eV) from the best of those, at Γ. Spin–orbit coupling and zero-point motion are left out. Charged cells have Kumagai and Oba's correction, and vertical levels that of Gake et al., both in our own code, with the film's dielectric constants from perturbation theory in r²SCAN, at Γ in one to three of its cells.", "known_error": "In our tests, mostly on vacancies, H and main-group guests in oxides and nitrides, a site's thermodynamic level in HSE06 moved by 0.05 eV in VASP at the same structures (root mean square), by 0.2 in a cell four times as large, and by 0.2 with 60% more starts, which moved a mean of six sites by 0.1. Most hardly moved, and a few by 1 eV or more. Those starts moved HSE06's vertical levels by 0.4 eV, and formation energies in both HSE06 and r²SCAN by 0.2, apart from two sites in Si₃N₄. Where we compared them, HSE06's gaps of such cells lay from about 1.5 eV under measured ones (SiO₂ and AlN) to about 1 over (Nb₂O₅), so whether a level near an edge is in a real film's gap isn't settled.", "check_against_measurements": "In HSE06, eleven vertical levels in amorphous oxides were 0.9 eV from measured absorption, photoemission and detrapping energies (root mean square), which misses our bar of 0.6, though an absorption also has the attraction that these leave out. The error in a change was 1.2 eV, against 2.1 for predicting none. HSE06's thermodynamic levels in two silicate glasses failed against redox potentials in melts: under 80% of pairs were in order, and changes were worse than predicting none. A melt compensates each charge and these cells don't, and the errors follow the defect's charge, by about 1 eV for each unit.", "warnings": ["Some of these results are doubtful; see the notes after them."], "definitions": "A level is the Fermi level at which two relaxed charges are equal in energy, whatever barrier lies between them. A vertical level keeps the atoms of its first charge, and has no attraction between electron and hole. Each method's edges are its own highest filled and lowest empty levels of the same cell with nothing added. They can be tail states, and they and the film's own traps can lie on the miscoordinated atoms that a fast quench leaves. U is the level at which a charge gains an electron less that at which it loses one. It is given only at sites where every carrier is on or beside the defect, and the spin on the Al changes in both steps with no bond between anions made or broken, so its mean needn't be the difference of the mean levels. A carrier counts as spread if under about half of it lies in a sphere of 15 atoms' volume. So small a cell can't hold a shallow, hydrogen-like state. A state with no unpaired electron is spin-restricted. Each method has its own state of each charge, which is the lowest that it found, except that one with a spread carrier has to be 0.7 eV lower to count, and one with a carrier trapped elsewhere 0.5 eV. Charges that weren't tried can be lower, as the film itself can trap further carriers. A bond is any contact within 0.45 Å of the covalent radii's sum that no third atom bridges at over 80°. Formation energies have the Fermi level at the method's own valence edge, and exchange atoms with fcc Al and bcc Nb. They leave out what the glass itself gained, where undoing the defect shows a gain. If the Al held all the change, its formal valence would be the charge plus 5. An atom's spin or share is that in its Voronoi cell.", "charges_tried": ["0", "−1", "−2"], "site": "4 of 6", "place_angstrom": [1.86, 1.75, 8.07], "bonds_of_the_Nb_that_was_there_in_r2scan": "O at 1.86, O at 1.93, O at 1.94, O at 1.99, O at 2.16, O at 2.24 Å", "the_host_cells_atoms_by_number_of_bonds_in_r2scan": {"Nb": {"5": 10, "6": 20}, "O": {"2": 56, "3": 18, "4": 1}}, "structure_before_relaxing_made_from_the_r2scan_host": {"lattice_angstrom": [[11.146, -0.055, -0.08], [-0.055, 11.798, -0.099], [-0.082, -0.099, 11.873]], "positions_angstrom": {"Nb1": [10.47, 2.58, 9.52], "Nb2": [3.68, 3.13, -0.03], "Nb3": [6.65, 0.6, 6.44], "Nb4": [0.26, 9.41, 7.47], "Nb5": [9.34, 5.57, 2.59], "Nb6": [10.39, 7.79, 9.98], "Nb7": [5.37, 7.51, 9.48], "Nb8": [9.34, 8.76, 0.7], "Nb9": [3.93, 10.33, 2.14], "Nb10": [6.55, 10.57, 11.23], "Nb11": [3.1, 10.38, 9.17], "Nb12": [10.72, 11.57, 2.55], "Nb13": [5.12, 1.11, 9.78], "Nb14": [1.64, 2.27, 4.47], "Nb15": [2.14, 8.48, 4.59], "Nb16": [8.11, 5.39, 8.42], "Nb17": [5.87, 4.78, 1.79], "Nb18": [5.63, 8.73, 5.91], "Nb19": [1.47, 5.82, 3.43], "Nb20": [4.78, 4.15, 8.22], "Nb21": [3.64, 6.84, 0.79], "Nb22": [1.7, 0.52, 11.79], "Nb23": [6.46, 5.13, 5.18], "Nb24": [0.69, 5.01, 11.75], "Nb25": [6.64, 7.96, 3.22], "Nb26": [9.17, 11.28, 8.78], "Nb27": [8.69, 2.43, 3.81], "Nb28": [9.97, 0.53, 5.99], "Nb29": [5.19, 1.92, 3.35], "O30": [2.79, 11.34, 1.15], "O31": [0.78, 3.27, 8.57], "O32": [10.88, 1.05, 7.68], "O33": [3.73, 1.15, 11.25], "O34": [7.71, 8.61, 1.93], "O35": [5.5, 10.5, 0.78], "O36": [5.22, 9.15, 3.36], "O37": [7.05, 2.05, 2.93], "O38": [9.3, 6.78, 8.54], "O39": [10.98, 8.51, 11.62], "O40": [3.54, 8.6, 1.35], "O41": [7.61, 10.67, 9.28], "O42": [3.34, 0.56, 8.66], "O43": [4.88, 2.85, 1.57], "O44": [8.71, 8.02, 10.79], "O45": [10.67, 11.26, 4.52], "O46": [3.74, 8.68, 8.97], "O47": [4.46, 7.05, 11.06], "O48": [5.46, 6.65, 2.04], "O49": [0.68, 8.82, 5.71], "O50": [0.25, 0.19, 0.81], "O51": [9.5, 3.63, 2.65], "O52": [5.95, 8.1, 7.56], "O53": [1.2, 4.05, 4.24], "O54": [2.27, 4.12, 11.06], "O55": [5.87, 1.33, 8.02], "O56": [7.53, 4.72, 1.22], "O57": [9.52, 0.96, 10.0], "O58": [4.6, 4.92, 0.31], "O59": [10.79, 3.33, 11.17], "O60": [5.64, 4.2, 3.63], "O61": [5.65, 6.83, 4.95], "O62": [2.4, 6.55, 4.9], "O63": [10.42, 2.09, 4.99], "O64": [6.57, 4.01, 8.55], "O65": [7.74, 6.12, 3.52], "O66": [3.76, 8.74, 5.72], "O67": [7.66, 5.62, 6.64], "O68": [9.22, 3.83, 8.86], "O69": [1.75, 1.43, 6.16], "O70": [8.4, 0.6, 7.42], "O71": [2.17, 2.29, 0.83], "O72": [9.35, 0.8, 2.59], "O73": [4.86, 10.95, 9.82], "O74": [3.19, 3.01, 7.8], "O75": [5.92, 10.69, 6.22], "O76": [4.64, 3.03, 10.05], "O77": [1.69, 10.52, 7.75], "O78": [6.51, 0.75, 10.94], "O79": [1.98, 6.66, 0.03], "O80": [2.07, 10.57, 10.63], "O81": [9.48, 6.91, 1.29], "O82": [2.92, 5.59, 2.27], "O83": [1.12, 1.07, 3.18], "O84": [2.67, 10.02, 3.59], "O85": [4.35, 5.82, 8.65], "O86": [4.84, 0.18, 3.02], "O87": [6.87, 6.36, 9.53], "O88": [1.31, 7.75, 3.05], "O89": [8.31, 10.37, 0.1], "O90": [0.3, 5.17, 1.65], "O91": [8.21, 0.77, 5.09], "O92": [1.15, 1.26, 10.05], "O93": [5.22, 4.37, 6.32], "O94": [7.29, 8.69, 4.86], "O95": [10.28, 9.82, 2.03], "O96": [6.2, 8.87, 10.42], "O97": [3.42, 2.43, 4.03], "O98": [10.58, 6.01, 3.82], "O99": [10.81, 5.98, 10.52], "O100": [10.35, 9.77, 9.21], "O101": [9.87, 10.46, 6.92], "O102": [5.71, 1.64, 5.25], "O103": [7.9, 3.68, 4.92], "O104": [0.57, 7.92, 8.5], "Al105": [1.86, 1.75, 8.07]}}, "gap_in_hse06_ev": 4.3, "gap_in_r2scan_ev": 3.21, "levels": [{"charges": "0/−1", "above_valence_edge_in_hse06_ev": 2.13, "below_conduction_edge_in_hse06_ev": 2.17, "above_valence_edge_in_r2scan_ev": 1.67, "notes_on_hse06": ["Here a carrier lies mainly on the film's atoms beyond the defect's first neighbours at charge 0 and −1, in a trap that the film has anyway or that the defect made."]}, {"charges": "−1/−2", "above_valence_edge_in_hse06_ev": 1.32, "below_conduction_edge_in_hse06_ev": 2.98, "above_valence_edge_in_r2scan_ev": 0.25, "notes_on_hse06": ["Here a carrier lies mainly on the film's atoms beyond the defect's first neighbours at charge −1, in a trap that the film has anyway or that the defect made."]}, {"charges": "0/−2", "above_valence_edge_in_hse06_ev": 1.72, "below_conduction_edge_in_hse06_ev": 2.58, "above_valence_edge_in_r2scan_ev": 0.96, "notes_on_hse06": ["Here a carrier lies mainly on the film's atoms beyond the defect's first neighbours at charge 0, in a trap that the film has anyway or that the defect made."]}], "states_in_hse06": [{"charge": "0", "unpaired_electrons": 0, "carriers": "some trapped elsewhere in the film", "lowest_of_the_charges_tried_at_fermi_levels": "below 1.72 eV", "formation_energy_in_r2scan_ev": 3.04, "bonds_of_the_added_Al": "O at 1.74, O at 1.75, O at 1.75, O at 1.80 Å", "new_bonds_between_anions": ["O64–O87 at 1.45 Å"], "trapped_pairs": [{"what": "two holes, in a new bond", "mainly_on": [{"atom": "O64", "from_the_added_atom_angstrom": 5.5, "bonds": "O at 1.45, Nb at 2.08, Nb at 2.21 Å"}, {"atom": "O87", "from_the_added_atom_angstrom": 6.5, "bonds": "O at 1.45, Nb at 2.03, Nb at 2.32 Å"}]}], "other_minima": [{"uncorrected_energy_over_this_in_hse06_ev": 0.65, "unpaired_electrons": 0, "carriers": "on or beside the defect"}, {"uncorrected_energy_over_this_in_hse06_ev": 0.65, "unpaired_electrons": 0, "carriers": "on or beside the defect"}], "unpaired_electrons_tried_in_either_method": [0, 2], "starts": {"HSE06": 5, "r²SCAN": 27}, "largest_force_ev_per_angstrom": 0.017, "relaxed_positions_of_atoms_that_moved_over_0.15_angstrom": {"Nb1": [10.62, 2.52, 9.31], "Nb3": [6.49, 0.59, 6.45], "Nb6": [10.51, 7.99, 10.1], "Nb7": [5.14, 7.71, 9.41], "Nb11": [3.06, 10.67, 9.1], "Nb16": [8.52, 5.57, 8.26], "Nb20": [4.85, 4.29, 8.33], "Nb22": [1.62, 0.57, 11.93], "Nb23": [6.65, 5.11, 5.21], "Nb28": [9.74, 0.41, 6.0], "O31": [1.03, 2.88, 8.53], "O32": [10.47, 1.04, 7.62], "O33": [3.69, 1.3, 11.18], "O38": [9.47, 7.07, 8.48], "O39": [10.98, 8.62, 11.76], "O41": [7.73, 10.7, 9.47], "O42": [3.32, 0.79, 8.6], "O45": [10.49, 11.14, 4.57], "O46": [3.7, 8.86, 9.0], "O50": [0.26, 0.09, 1.0], "O55": [5.94, 1.5, 8.05], "O57": [9.41, 1.1, 9.89], "O59": [10.76, 3.52, 10.91], "O63": [10.28, 1.96, 4.98], "O64": [6.81, 4.85, 9.18], "O66": [3.76, 8.59, 5.69], "O67": [8.03, 5.75, 6.53], "O68": [9.5, 3.94, 8.55], "O69": [1.87, 1.61, 6.14], "O70": [8.16, 0.15, 7.34], "O71": [2.23, 2.32, 1.0], "O73": [4.87, 11.08, 9.69], "O74": [3.45, 3.41, 7.63], "O75": [5.67, 10.73, 6.23], "O76": [4.81, 3.16, 10.01], "O80": [2.1, 10.78, 10.57], "O83": [1.08, 0.88, 3.35], "O85": [4.33, 5.97, 8.57], "O87": [6.97, 6.29, 9.35], "O89": [8.19, 10.35, 0.23], "O91": [8.01, 0.85, 5.14], "O92": [0.79, 1.27, 10.51], "O93": [5.79, 4.33, 6.66], "O95": [10.16, 9.76, 2.12], "O99": [10.86, 6.14, 10.5], "O100": [10.47, 9.91, 9.28], "O102": [5.55, 1.64, 5.26], "O104": [0.73, 8.06, 8.65], "Al105": [2.35, 2.05, 7.76]}}, {"charge": "−1", "unpaired_electrons": 1, "carriers": "some trapped elsewhere in the film", "formation_energy_in_r2scan_ev": 4.71, "correction_included_in_hse06_ev": 0.22, "bonds_of_the_added_Al": "O at 1.73, O at 1.75, O at 1.75, O at 1.79 Å", "atoms_with_most_spin": [{"atom": "O87", "spin": 0.82, "from_the_added_atom_angstrom": 6.5, "bonds": "Nb at 2.06, Nb at 2.16 Å"}, {"atom": "O64", "spin": 0.14, "from_the_added_atom_angstrom": 5.0, "bonds": "Nb at 1.91, Nb at 1.98 Å"}], "other_minima": [{"uncorrected_energy_over_this_in_hse06_ev": 0.51, "unpaired_electrons": 1}, {"uncorrected_energy_over_this_in_hse06_ev": 0.53, "unpaired_electrons": 1, "carriers": "on or beside the defect"}, {"uncorrected_energy_over_this_in_hse06_ev": 0.74, "unpaired_electrons": 1, "carriers": "on or beside the defect"}], "unpaired_electrons_tried_in_either_method": [1], "starts": {"HSE06": 4, "r²SCAN": 12}, "largest_force_ev_per_angstrom": 0.013, "relaxed_positions_of_atoms_that_moved_over_0.15_angstrom": {"Nb1": [10.66, 2.47, 9.32], "Nb3": [6.49, 0.58, 6.42], "Nb7": [5.18, 7.66, 9.44], "Nb11": [3.05, 10.58, 9.15], "Nb16": [8.33, 5.35, 8.32], "Nb20": [4.94, 4.26, 8.35], "Nb28": [9.75, 0.42, 5.99], "O31": [1.06, 2.85, 8.51], "O32": [10.51, 0.99, 7.63], "O41": [7.69, 10.7, 9.43], "O45": [10.52, 11.16, 4.57], "O50": [0.29, 0.11, 1.02], "O57": [9.43, 1.05, 9.9], "O59": [10.79, 3.49, 10.92], "O63": [10.27, 1.99, 5.0], "O64": [6.8, 4.17, 8.75], "O67": [7.92, 5.63, 6.57], "O68": [9.53, 3.86, 8.56], "O69": [1.91, 1.59, 6.14], "O70": [8.17, 0.23, 7.34], "O74": [3.57, 3.25, 7.7], "O75": [5.69, 10.72, 6.18], "O83": [1.09, 0.91, 3.36], "O91": [8.02, 0.81, 5.1], "O92": [0.82, 1.23, 10.48], "O93": [5.53, 4.46, 6.48], "O97": [3.43, 2.44, 3.88], "O99": [10.89, 6.13, 10.52], "Al105": [2.4, 1.99, 7.77]}}, {"charge": "−2", "unpaired_electrons": 0, "lowest_of_the_charges_tried_at_fermi_levels": "above 1.72 eV", "formation_energy_in_r2scan_ev": 4.96, "correction_included_in_hse06_ev": 0.42, "bonds_of_the_added_Al": "O at 1.73, O at 1.75, O at 1.76, O at 1.79 Å", "other_minima": [{"uncorrected_energy_over_this_in_hse06_ev": 0.47, "unpaired_electrons": 0}], "unpaired_electrons_tried_in_either_method": [0, 2], "starts": {"HSE06": 3, "r²SCAN": 10}, "largest_force_ev_per_angstrom": 0.023, "relaxed_positions_of_atoms_that_moved_over_0.15_angstrom": {"Nb1": [10.66, 2.48, 9.31], "Nb3": [6.49, 0.57, 6.39], "Nb16": [8.25, 5.3, 8.33], "Nb20": [4.92, 4.27, 8.36], "Nb28": [9.76, 0.41, 5.97], "O31": [1.07, 2.83, 8.51], "O32": [10.5, 1.0, 7.61], "O41": [7.69, 10.72, 9.41], "O45": [10.52, 11.16, 4.55], "O50": [0.31, 0.08, 1.0], "O57": [9.44, 1.05, 9.89], "O59": [10.81, 3.48, 10.91], "O63": [10.28, 1.99, 4.99], "O64": [6.78, 4.02, 8.63], "O67": [7.9, 5.63, 6.58], "O68": [9.5, 3.84, 8.57], "O69": [1.9, 1.58, 6.14], "O70": [8.17, 0.19, 7.31], "O74": [3.6, 3.21, 7.69], "O75": [5.68, 10.72, 6.1], "O83": [1.09, 0.92, 3.35], "O87": [6.85, 6.44, 9.32], "O91": [8.04, 0.82, 5.08], "O92": [0.82, 1.2, 10.46], "O93": [5.47, 4.53, 6.45], "O99": [10.91, 6.13, 10.54], "Al105": [2.41, 1.95, 7.78]}}], "notes_on_the_results": {"warnings": ["A later check found that this learned potential's quench tends to leave Nb₂O₅ too open. We haven't tested how that affects the defects."]}}